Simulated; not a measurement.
{"formula": "MnSO4", "space_group": "P-1", "property": "refractive index and optical absorption", "method": {"name": "r²SCAN+U by independent particles, moved to HSE06's gap, without excitons, local fields, phonons or spin–orbit coupling", "program": "dft", "known_error": "We have no test on magnets, and in our tests on 54 other crystals with direct gaps over 1.2 eV, it missed the refractive index measured below the gap by 3% on average."}, "notes": ["In a magnet one shift for all transitions is crude, and those within an ion's own shell, which colour many such crystals, are missing.", "The onsets share the error of HSE06's gap. We have no test on such salts of divalent manganese, and in our tests on ten ionic halides without moments, to which it gave 4 to 6 eV, HSE06 was 1.1 to 2.6 eV narrower than the measured band gap.", "The remaining notes are on the crystal's structure and ground state.", "In our tests on oxides of divalent Mn or Ni, the gap in r²SCAN with a U was mostly too narrow, by up to 1.8 eV.", "r²SCAN+U can choose the wrong magnetic order, or give one to a crystal that really has none."], "caution": "The crystal's structure or ground state is in some doubt; see the notes after the results.", "structure": {"cell": {"a": 4.895, "b": 4.969, "c": 7.617, "alpha": 86.51, "beta": 67.44, "gamma": 68.42}, "sites": [["Mn", "1a", 0, 0, 0], ["Mn", "1h", 0.5, 0.5, 0.5], ["S", "2i", 0.1976, 0.3997, 0.2151], ["O", "2i", -0.0245, 0.3084, 0.3798], ["O", "2i", -0.07, 0.2819, 0.7838], ["O", "2i", 0.2481, 0.256, 0.0372], ["O", "2i", 0.508, 0.3049, 0.2418]], "relaxed_in": "r²SCAN+U (U = 1.7 eV on Mn)", "starting_structure": "a calculated one from the Open Quantum Materials Database"}, "values": {"refractive_index_at_long_wavelengths": 1.64, "electronic_permittivity": 2.68, "refractive_index_at_589_nm": 1.65, "refractive_index_at_589_nm_by_polarisation": {"at 31° from b": 1.63, "at 46° from c": 1.66, "at 11° from a": 1.67}, "birefringence_at_long_wavelengths": 0.034, "birefringence_at_589_nm": 0.037, "abbe_number": 61, "onset_of_direct_absorption_at_1_per_μm_eV": 5.53, "onset_above_band_gap_eV": 1.13, "onset_of_direct_absorption_at_10_per_μm_eV": 6.6, "direct_absorption_at_589_nm_per_μm": 0, "efficiency_of_an_ideal_solar_cell_0.5_μm_thick_by_direct_absorption_percent": 0.0}, "ground_state": {"method": "r²SCAN+U", "program": "dft", "energy_above_hull_meV_per_atom": 85, "magnetic_order": "ferrimagnetic"}, "notes_on_the_results": {"notes": ["Every transition is moved up by 1.00 eV, which makes the least direct gap 4.81 eV, as in HSE06. The band gap in HSE06 is 4.40 eV, and without phonons nothing is absorbed between the two.", "The transition across r²SCAN+U's least direct gap, at Γ, is forbidden or nearly so: its Kane energy 2|p|²/m is under 0.01 eV. The first transition at that point whose mean Kane energy is 1 eV or more lies 2.75 eV higher.", "Direct absorption that is under 1 per μm, but can still matter in a thick piece, begins at the least direct gap of 4.81 eV.", "Some polarisation reaches 1 per μm at 5.07 eV, and each has done so by 6.09 eV. But they don't all reach it at once until 6.33 eV.", "Up to 12 eV, the mean ε₂, smoothed by 0.1 eV, has peaks of 0.51 at 6.7 eV and 3.2 at 11.6 eV.", "The remaining notes are on the crystal's structure and ground state.", "The crystal's relaxation moved far from the starting structure.", "The crystal lies 85 meV per atom above another structure of this formula, a measured one (COD 1538523) in space group Cmcm.", "In rougher runs, whose k-points may differ, another magnetic order lies only 0.2 meV per Mn below the one that is given, and has a gap in r²SCAN+U that is about 0.3 eV wider."]}, "run_times": {"this_property": ["HSE06 single point with band energies (12 atoms, 40 k-points, bands at 5 k-points, spin-polarised): 30 s on 16 vCPUs (Intel Xeon).", "r²SCAN+U single point with independent-particle optics (12 atoms, 256 k-points, 128-point k-mesh for the optics, 91 bands, k·p interpolation between the k-points, spin-polarised): 56 s on 16 vCPUs (Intel Xeon).", "r²SCAN+U single point with independent-particle optics (12 atoms, 256 k-points, 1 k-point for the optics, 31 empty bands, spin-polarised): 30 s on 16 vCPUs (Intel Xeon).", "Together these used 31 vCPU-minutes."]}}